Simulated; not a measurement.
{"formula": "Tl3NpSb3Se8", "space_group": "R-3m", "property": "altermagnetism and spin splitting", "method": {"name": "r²SCAN+rVV10", "program": "dft", "known_error": "Its classing of a given order agreed with a second analysis for all 137 antiferromagnets in our tests, so it is as sure as the calculated order and structure."}, "notes": ["The values leave out spin–orbit coupling.", "The remaining notes are on the crystal's structure and ground state.", "A partly filled 5f shell has several states in r²SCAN, and a calculation can end in one that is up to 0.1 eV per atom above the lowest, with another gap and another ranking of the magnetic orders.", "The moments on neptunium are the spins alone, without the orbital moment, which opposes the spin and is usually as large or larger. The real moments on neptunium, and their order, may be quite different, or they may vanish.", "r²SCAN puts the filled 5f levels of neptunium too high and the empty ones too low, so the real gap may be much wider than r²SCAN's.", "The ground state's band edges weren't searched for again with spin–orbit coupling, so its gap with that may be too wide. The ground state's two gaps alone don't show whether spin–orbit coupling has inverted the bands.", "With spin–orbit coupling a gap in r²SCAN+rVV10 is usually too narrow, unless the bands are inverted, so it needn't be nearer the real one than the gap without.", "r²SCAN+rVV10 can choose the wrong magnetic order, or give one to a crystal that really has none."], "values": {"is_altermagnet": false, "largest_spin_moment_within_a_sphere_μB": 3.08}, "structure": {"cell": {"a": 8.263, "c": 22.747}, "sites": [["Tl", "9d", 0.5, 0, 0.5], ["Np", "3a", 0, 0, 0], ["Sb", "9e", 0.5, 0, 0], ["Se", "6c", 0, 0, 0.2623], ["Se", "18h", 0.1648, 0.8352, 0.0699]], "relaxed_in": "r²SCAN+rVV10", "starting_structure": "a calculated one from the Alexandria database"}, "ground_state": {"method": "r²SCAN+rVV10", "program": "dft", "energy_above_hull_meV_per_atom": 32, "magnetic_order": "antiferromagnetic"}, "notes_on_the_results": {"notes": ["In the calculated order, spins are opposed in 2/3 of the Np–Np pairs at 8.26 Å and in 1/3 at 8.96 Å. The real crystal's pattern can be another.", "It isn't an altermagnet, since a translation takes one spin's atoms to the other's, which makes the two spins' bands the same at every k-point. None of the orders that were searched is one."]}}